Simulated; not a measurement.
{"formula": "PdSe2", "space_group": "Cmce", "property": "relaxed structure and formation energy", "method": {"name": "r²SCAN+rVV10", "program": "dft", "known_error": "On layered crystals in our tests, it missed measured formation enthalpies by 0.08 eV per atom and volumes by 1.9% on average. Its competing phases and elements may have used any of our builds. Put on one zero, their energies agreed within 0.13 meV per atom in nine of ten, but about one magnetic run in fifty ended in another state."}, "notes": ["The hull is built from a list of measured and predicted phases of these elements, in the same method. Most of those were relaxed by a learned potential and then loosely by DFT, which in a few left the potential's cell as it was.", "In our tests the cohesive energies of 22 transition metals missed by 0.4 eV per atom on average, and a compound carries its elements' errors in proportion.", "The states at the Fermi level are averaged over about 0.1 eV.", "The formation energy is relative to fcc Pd (ferromagnetic in r²SCAN+rVV10, unlike the real metal; the moments lower that metal by about 10 meV per Pd atom) and trigonal Se."], "caution": "Some of these results are doubtful; see the notes after them.", "structure": {"cell": {"a": 3.747, "b": 6.378, "c": 10.608}, "sites": [["Pd", "4a", 0, 0, 0], ["Se", "8f", 0, 0.1661, 0.3763]], "relaxed_in": "r²SCAN+rVV10", "before_relaxation": {"source": "a calculated one from the Open Quantum Materials Database", "space_group": "Cmce", "cell": {"a": 3.766, "b": 6.58, "c": 10.321}, "sites": [["Pd", "4a", 0, 0, 0], ["Se", "8f", 0, 0.1707, 0.3741]]}}, "values": {"formation_energy_eV_per_atom": -0.297, "energy_above_hull_meV_per_atom": 26, "cohesive_energy_eV_per_atom": 3.58, "band_gap_eV": 0.0, "states_at_fermi_level_per_eV_per_atom": 0.3, "unenhanced_sommerfeld_coefficient_mJ_per_K2_per_mol_of_atoms": 0.71, "density_g_per_cm3": 6.93, "volume_Å3_per_atom": 21.13, "magnetic_order": "none", "dimensions_of_bonding": 2, "is_polar": false, "nearest_neighbours_Å": {"Pd–Se": 2.5}, "neighbours": {"Pd": "6 Se (2 at 2.50 and 4 at 2.52 Å) [PdSe₆ octahedron, angles 84 to 96°]", "Se": "3 Pd (1 at 2.50 and 2 at 2.52 Å)"}, "shortest_distances_of_other_pairs_Å": {"Pd–Pd": 3.7}, "lowest_mixture_of_other_formulas": [{"formula": "Pd3Se8", "space_group": "R-3", "share_of_atoms": 0.733, "formation_energy_eV_per_atom": -0.245, "structure_is_from": "Alexandria"}, {"formula": "PdSe", "space_group": "P4_2/m", "share_of_atoms": 0.267, "formation_energy_eV_per_atom": -0.378, "structure_is_from": "the Materials Project"}], "energy_above_that_mixture_meV_per_atom": -16}, "measured": ["Measured on PdSe2 (layered pentagonal, Pbca): band gap 0.49 eV (300 K, photoconductor spectral response).", "Measured on PdSe2 (layered pentagonal, Pbca): band gap 0.5 eV (optical transmission and reflection).", "Measured on PdSe2 (distorted pyrite-type orthorhombic, Pbca): density 6.77 g/cm³.", "Measured on PdSe2 (Pbca): volume 21.20 Å³/atom (diffraction)."], "notes_on_the_results": {"notes": ["DFT reaches this structure both by itself and after a learned potential has taken the relaxation's first steps. No distortion of lower symmetry was looked for, except any that an order of spins or orbitals brings, so the crystal may be unstable against one.", "In a separate calculation of its elastic constants at 0 K, a strain lowered the structure's energy, so it came out mechanically unstable. These values are for it undistorted.", "Through its 6 Se, Pd shares edges with 6 Pd.", "The strongest bonds, judged by their lengths, form layers, and the shortest contact between those is Se–Se at 3.27 Å.", "The crystal lies 26 meV per atom above another structure of this formula, one built by analogy with a form of PtSe₂, in space group P-3m1. That structure has a formation energy of −0.323 eV per atom and 20.1 Å³ per atom, and is listed with 3 atoms in its primitive cell. On its own mesh of k-points, that structure's gap is zero in r²SCAN+rVV10.", "Another structure of this formula, a measured one (COD 1539273) in space group Pbca, lies 17 meV per atom below the crystal.", "No lower state came from starting with parallel spins."]}, "run_times": {"relaxation_and_ground_state": ["The learned potential PET-MAD, first guess at the structure, which DFT may not use (6 atoms): 17 s on 4 vCPUs (AMD EPYC).", "r²SCAN+rVV10 single point, 5 runs (6 atoms): from 9 s (72 k-points, spin-polarised) to 16 s (300 k-points, spin-polarised, light settings) on 4 vCPUs (AMD EPYC), summing to 58 s.", "r²SCAN+rVV10 relaxation, 2 runs (6 atoms): 10 s (300 k-points, 8 steps) and 14 s (845 k-points, 5 steps) on 16 vCPUs (AMD EPYC).", "r²SCAN+rVV10 relaxation, 2 runs (6 atoms): 10 s (147 k-points, 4 steps) and 11 s (120 k-points, 5 steps) on 4 vCPUs (AMD EPYC).", "r²SCAN+rVV10 single point with band energies (6 atoms, 384 k-points, bands at 301 k-points): 12 s on 16 vCPUs (AMD EPYC).", "Together these used 16 vCPU-minutes."]}}